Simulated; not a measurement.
{"series": "on several surfaces: first Zr(NMe₂)₄ binds at X–H and loses NMe₂ as HNMe₂; and in this step O₃ enters a C–H bond of the grafted group's NMe₂", "what_changes": "the surface", "about": "These values are gathered from the members' own records, and the series may have further members that aren't given here. A pair of members is compared in the methods that have both. The methods disagree on it if two put it in opposite orders, each by more than any stated margin, and it's otherwise too close to tell if one is within that margin. Signs are counted likewise. A percentage is null where the mean size is within the margin. Agreement between methods doesn't show that they're right.", "quantities": [{"quantity": "the barrier from the lowest earlier minimum on the surface to the saddle, in eV", "methods_and_checks": [{"for": ["hydroxylated monoclinic ZrO₂(-111), with 4.5 bridging OH per nm²"], "about": "Plane-wave PAW DFT on slabs in the DFT code, with no zero-point terms. A learned potential proposed the structures, r²SCAN+rVV10 converged them, and any other method is a single point on those. This sort of step hasn't been checked against measurements. Where 17 of our saddles' energies from the gas were set against experiments, mostly for small molecules on silicon and metals, r²SCAN+rVV10 was off by 0.38 eV on average (70% of their mean size), and too low in 16. On the same structures the error was 0.30 eV (55%) in rev-vdW-DF2, 0.28 eV (51%) in RPBE. RPBE has no dispersion term, so can put a state that dispersion binds, as it does a large adsorbed molecule, far too high. The methods' agreement is therefore also counted without it."}, {"for": ["α-cristobalite SiO₂(101) with 4.9 single silanols per nm²"], "about": "Plane-wave PAW DFT on slabs in the DFT code, with no zero-point terms. A learned potential proposed the structures, r²SCAN+rVV10 converged them, and any other method is a single point on those. This sort of step hasn't been checked against measurements. Where 17 of our saddles' energies from the gas were set against experiments, mostly for small molecules on silicon and metals, r²SCAN+rVV10 was off by 0.38 eV on average (70% of their mean size), and too low in 16. On the same structures the error was 0.30 eV (55%) in rev-vdW-DF2, 0.28 eV (51%) in RPBE. RPBE has no dispersion term, so can put a state that dispersion binds, as it does a large adsorbed molecule, far too high. The methods' agreement is therefore also counted without it. A value “on a cluster” is a hybrid's on the slab, corrected to the named method on a cluster that is cut from it, and so isn't independent of that hybrid's."}], "members": [{"member": "hydroxylated monoclinic ZrO₂(-111), with 4.5 bridging OH per nm²", "note": "Its own record lists a doubt.", "r²SCAN+rVV10": 1.36, "HSE06-D3(BJ)": 1.22, "rev-vdW-DF2": 1.0, "RPBE": 0.51, "ωB97M-V": 1.48}, {"member": "α-cristobalite SiO₂(101) with 4.9 single silanols per nm²", "note": "Its own record lists a doubt. It counts from a metastable form of the surface, which other members may not. The program warned of one of its states in rev-vdW-DF2 and RPBE.", "r²SCAN+rVV10": 1.24, "HSE06-D3(BJ)": 1.11, "rev-vdW-DF2": 0.94, "RPBE": 0.74}], "agreement": {"margin": 0.03, "all methods but RPBE": {"on_each_member's_sign": {"agree": 2, "disagree": 0}, "on_each_pair's_order": {"agree": 1, "disagree": 0}}, "all methods": {"on_each_member's_sign": {"agree": 2, "disagree": 0}, "on_each_pair's_order": {"agree": 0, "disagree": 1}}, "HSE06-D3(BJ) against r²SCAN+rVV10": {"on_each_member's_sign": {"agree": 2, "disagree": 0}, "on_each_pair's_order": {"agree": 1, "disagree": 0}, "mean_difference": -0.135, "mean_absolute_difference_as_percent_of_the_mean_size": 10.4, "mean_absolute_difference_in_changes_between_members_as_percent_of_their_mean_size": 8.3}, "rev-vdW-DF2 against r²SCAN+rVV10": {"on_each_member's_sign": {"agree": 2, "disagree": 0}, "on_each_pair's_order": {"agree": 1, "disagree": 0}, "mean_difference": -0.33, "mean_absolute_difference_as_percent_of_the_mean_size": 25.4, "mean_absolute_difference_in_changes_between_members_as_percent_of_their_mean_size": 50.0}, "RPBE against r²SCAN+rVV10": {"on_each_member's_sign": {"agree": 2, "disagree": 0}, "on_each_pair's_order": {"agree": 0, "disagree": 1}, "mean_difference": -0.675, "mean_absolute_difference_as_percent_of_the_mean_size": 51.9, "mean_absolute_difference_in_changes_between_members_as_percent_of_their_mean_size": 291.7}}}, {"quantity": "the largest rise on the whole way from the reactants to the products, any desorption included, in eV", "methods_and_checks": [{"for": ["hydroxylated monoclinic ZrO₂(-111), with 4.5 bridging OH per nm²"], "about": "Plane-wave PAW DFT on slabs in the DFT code, with no zero-point terms. A learned potential proposed the structures, r²SCAN+rVV10 converged them, and any other method is a single point on those. This sort of step hasn't been checked against measurements. Where 17 of our saddles' energies from the gas were set against experiments, mostly for small molecules on silicon and metals, r²SCAN+rVV10 was off by 0.38 eV on average (70% of their mean size), and too low in 16. On the same structures the error was 0.30 eV (55%) in rev-vdW-DF2, 0.28 eV (51%) in RPBE. RPBE has no dispersion term, so can put a state that dispersion binds, as it does a large adsorbed molecule, far too high. The methods' agreement is therefore also counted without it."}, {"for": ["α-cristobalite SiO₂(101) with 4.9 single silanols per nm²"], "about": "Plane-wave PAW DFT on slabs in the DFT code, with no zero-point terms. A learned potential proposed the structures, r²SCAN+rVV10 converged them, and any other method is a single point on those. This sort of step hasn't been checked against measurements. Where 17 of our saddles' energies from the gas were set against experiments, mostly for small molecules on silicon and metals, r²SCAN+rVV10 was off by 0.38 eV on average (70% of their mean size), and too low in 16. On the same structures the error was 0.30 eV (55%) in rev-vdW-DF2, 0.28 eV (51%) in RPBE. RPBE has no dispersion term, so can put a state that dispersion binds, as it does a large adsorbed molecule, far too high. The methods' agreement is therefore also counted without it. A value “on a cluster” is a hybrid's on the slab, corrected to the named method on a cluster that is cut from it, and so isn't independent of that hybrid's."}], "members": [{"member": "hydroxylated monoclinic ZrO₂(-111), with 4.5 bridging OH per nm²", "note": "Its own record lists a doubt.", "r²SCAN+rVV10": 1.36, "HSE06-D3(BJ)": 1.22, "rev-vdW-DF2": 1.0, "RPBE": 0.51, "ωB97M-V": 1.48}, {"member": "α-cristobalite SiO₂(101) with 4.9 single silanols per nm²", "note": "Its own record lists a doubt. It counts from a metastable form of the surface, which other members may not. The program warned of one of its states in rev-vdW-DF2 and RPBE.", "r²SCAN+rVV10": 1.24, "HSE06-D3(BJ)": 1.11, "rev-vdW-DF2": 0.94, "RPBE": 0.74}], "agreement": {"margin": 0.03, "all methods but RPBE": {"on_each_member's_sign": {"agree": 2, "disagree": 0}, "on_each_pair's_order": {"agree": 1, "disagree": 0}}, "all methods": {"on_each_member's_sign": {"agree": 2, "disagree": 0}, "on_each_pair's_order": {"agree": 0, "disagree": 1}}, "HSE06-D3(BJ) against r²SCAN+rVV10": {"on_each_member's_sign": {"agree": 2, "disagree": 0}, "on_each_pair's_order": {"agree": 1, "disagree": 0}, "mean_difference": -0.135, "mean_absolute_difference_as_percent_of_the_mean_size": 10.4, "mean_absolute_difference_in_changes_between_members_as_percent_of_their_mean_size": 8.3}, "rev-vdW-DF2 against r²SCAN+rVV10": {"on_each_member's_sign": {"agree": 2, "disagree": 0}, "on_each_pair's_order": {"agree": 1, "disagree": 0}, "mean_difference": -0.33, "mean_absolute_difference_as_percent_of_the_mean_size": 25.4, "mean_absolute_difference_in_changes_between_members_as_percent_of_their_mean_size": 50.0}, "RPBE against r²SCAN+rVV10": {"on_each_member's_sign": {"agree": 2, "disagree": 0}, "on_each_pair's_order": {"agree": 0, "disagree": 1}, "mean_difference": -0.675, "mean_absolute_difference_as_percent_of_the_mean_size": 51.9, "mean_absolute_difference_in_changes_between_members_as_percent_of_their_mean_size": 291.7}}}, {"quantity": "the saddle's energy from the gas, in eV"}, {"quantity": "the adsorption energy, in eV", "methods_and_checks": [{"for": ["hydroxylated monoclinic ZrO₂(-111), with 4.5 bridging OH per nm²"], "about": "Plane-wave PAW DFT on slabs in the DFT code, with no zero-point terms. A learned potential proposed the structures, r²SCAN+rVV10 converged them, and any other method is a single point on those. This sort of step hasn't been checked against measurements. Where 17 of our saddles' energies from the gas were set against experiments, mostly for small molecules on silicon and metals, r²SCAN+rVV10 was off by 0.38 eV on average (70% of their mean size), and too low in 16. On the same structures the error was 0.30 eV (55%) in rev-vdW-DF2, 0.28 eV (51%) in RPBE. RPBE has no dispersion term, so can put a state that dispersion binds, as it does a large adsorbed molecule, far too high. The methods' agreement is therefore also counted without it."}, {"for": ["α-cristobalite SiO₂(101) with 4.9 single silanols per nm²"], "about": "Plane-wave PAW DFT on slabs in the DFT code, with no zero-point terms. A learned potential proposed the structures, r²SCAN+rVV10 converged them, and any other method is a single point on those. This sort of step hasn't been checked against measurements. Where 17 of our saddles' energies from the gas were set against experiments, mostly for small molecules on silicon and metals, r²SCAN+rVV10 was off by 0.38 eV on average (70% of their mean size), and too low in 16. On the same structures the error was 0.30 eV (55%) in rev-vdW-DF2, 0.28 eV (51%) in RPBE. RPBE has no dispersion term, so can put a state that dispersion binds, as it does a large adsorbed molecule, far too high. The methods' agreement is therefore also counted without it. A value “on a cluster” is a hybrid's on the slab, corrected to the named method on a cluster that is cut from it, and so isn't independent of that hybrid's."}], "members": [{"member": "hydroxylated monoclinic ZrO₂(-111), with 4.5 bridging OH per nm²", "note": "Its own record lists a doubt. In its adsorbed state the surface is already a radical, so the gas has begun to react.", "r²SCAN+rVV10": -1.84, "HSE06-D3(BJ)": -1.4, "rev-vdW-DF2": -1.46, "RPBE": -0.62, "ωB97M-V": -1.37}, {"member": "α-cristobalite SiO₂(101) with 4.9 single silanols per nm²", "note": "Its own record lists a doubt. It counts from a metastable form of the surface, which other members may not. In its adsorbed state the surface is already a radical, so the gas has begun to react. The program warned of one of its states in rev-vdW-DF2 and RPBE.", "r²SCAN+rVV10": -2.08, "HSE06-D3(BJ)": -1.65, "rev-vdW-DF2": -1.64, "RPBE": -0.88}], "agreement": {"margin": 0.03, "all methods but RPBE": {"on_each_member's_sign": {"agree": 2, "disagree": 0}, "on_each_pair's_order": {"agree": 1, "disagree": 0}}, "all methods": {"on_each_member's_sign": {"agree": 2, "disagree": 0}, "on_each_pair's_order": {"agree": 1, "disagree": 0}}, "HSE06-D3(BJ) against r²SCAN+rVV10": {"on_each_member's_sign": {"agree": 2, "disagree": 0}, "on_each_pair's_order": {"agree": 1, "disagree": 0}, "mean_difference": 0.435, "mean_absolute_difference_as_percent_of_the_mean_size": 22.2, "mean_absolute_difference_in_changes_between_members_as_percent_of_their_mean_size": 4.2}, "rev-vdW-DF2 against r²SCAN+rVV10": {"on_each_member's_sign": {"agree": 2, "disagree": 0}, "on_each_pair's_order": {"agree": 1, "disagree": 0}, "mean_difference": 0.41, "mean_absolute_difference_as_percent_of_the_mean_size": 20.9, "mean_absolute_difference_in_changes_between_members_as_percent_of_their_mean_size": 25.0}, "RPBE against r²SCAN+rVV10": {"on_each_member's_sign": {"agree": 2, "disagree": 0}, "on_each_pair's_order": {"agree": 1, "disagree": 0}, "mean_difference": 1.21, "mean_absolute_difference_as_percent_of_the_mean_size": 61.7, "mean_absolute_difference_in_changes_between_members_as_percent_of_their_mean_size": 8.3}}}, {"quantity": "the reaction energy, in eV", "methods_and_checks": [{"for": ["hydroxylated monoclinic ZrO₂(-111), with 4.5 bridging OH per nm²"], "about": "Plane-wave PAW DFT on slabs in the DFT code, with no zero-point terms. A learned potential proposed the structures, r²SCAN+rVV10 converged them, and any other method is a single point on those. This sort of step hasn't been checked against measurements. Where 17 of our saddles' energies from the gas were set against experiments, mostly for small molecules on silicon and metals, r²SCAN+rVV10 was off by 0.38 eV on average (70% of their mean size), and too low in 16. On the same structures the error was 0.30 eV (55%) in rev-vdW-DF2, 0.28 eV (51%) in RPBE. RPBE has no dispersion term, so can put a state that dispersion binds, as it does a large adsorbed molecule, far too high. The methods' agreement is therefore also counted without it."}, {"for": ["α-cristobalite SiO₂(101) with 4.9 single silanols per nm²"], "about": "Plane-wave PAW DFT on slabs in the DFT code, with no zero-point terms. A learned potential proposed the structures, r²SCAN+rVV10 converged them, and any other method is a single point on those. This sort of step hasn't been checked against measurements. Where 17 of our saddles' energies from the gas were set against experiments, mostly for small molecules on silicon and metals, r²SCAN+rVV10 was off by 0.38 eV on average (70% of their mean size), and too low in 16. On the same structures the error was 0.30 eV (55%) in rev-vdW-DF2, 0.28 eV (51%) in RPBE. RPBE has no dispersion term, so can put a state that dispersion binds, as it does a large adsorbed molecule, far too high. The methods' agreement is therefore also counted without it. A value “on a cluster” is a hybrid's on the slab, corrected to the named method on a cluster that is cut from it, and so isn't independent of that hybrid's."}], "members": [{"member": "hydroxylated monoclinic ZrO₂(-111), with 4.5 bridging OH per nm²", "note": "Its own record lists a doubt. In RPBE another of its products lies lower.", "r²SCAN+rVV10": -2.66, "HSE06-D3(BJ)": -2.56, "rev-vdW-DF2": -2.31, "RPBE": -1.38, "ωB97M-V": -2.85}, {"member": "α-cristobalite SiO₂(101) with 4.9 single silanols per nm²", "note": "Its own record lists a doubt. It counts from a metastable form of the surface, which other members may not.", "r²SCAN+rVV10": -2.82, "HSE06-D3(BJ)": -2.79, "rev-vdW-DF2": -2.53, "RPBE": -1.81}], "agreement": {"margin": 0.03, "all methods but RPBE": {"on_each_member's_sign": {"agree": 2, "disagree": 0}, "on_each_pair's_order": {"agree": 1, "disagree": 0}}, "all methods": {"on_each_member's_sign": {"agree": 2, "disagree": 0}, "on_each_pair's_order": {"agree": 1, "disagree": 0}}, "HSE06-D3(BJ) against r²SCAN+rVV10": {"on_each_member's_sign": {"agree": 2, "disagree": 0}, "on_each_pair's_order": {"agree": 1, "disagree": 0}, "mean_difference": 0.065, "mean_absolute_difference_as_percent_of_the_mean_size": 2.4, "mean_absolute_difference_in_changes_between_members_as_percent_of_their_mean_size": 43.8}, "rev-vdW-DF2 against r²SCAN+rVV10": {"on_each_member's_sign": {"agree": 2, "disagree": 0}, "on_each_pair's_order": {"agree": 1, "disagree": 0}, "mean_difference": 0.32, "mean_absolute_difference_as_percent_of_the_mean_size": 11.7, "mean_absolute_difference_in_changes_between_members_as_percent_of_their_mean_size": 37.5}, "RPBE against r²SCAN+rVV10": {"on_each_member's_sign": {"agree": 2, "disagree": 0}, "on_each_pair's_order": {"agree": 1, "disagree": 0}, "mean_difference": 1.15, "mean_absolute_difference_as_percent_of_the_mean_size": 41.8, "mean_absolute_difference_in_changes_between_members_as_percent_of_their_mean_size": 168.8}}}]}